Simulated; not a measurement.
{"formula": "SrYIrO6", "space_group": "P-31c", "property": "plasma frequency and Fermi velocity", "method": {"name": "r²SCAN", "program": "The DFT code and BoltzTraP2 26.3.1", "known_error": "In our tests on 28 metals, its plasma frequencies missed the measured ones by 13% in the median and were mostly too high, most of all in the magnets Fe and FeSn, at 1.7 and 2.6 times the measured."}, "notes": ["BoltzTraP2 interpolated the bands from 261 irreducible k-points. The sums over the Fermi surface are at 300 K, without spin–orbit coupling. The plasma frequency is Drude's, unscreened. All electrons are taken to have one mean free path λ, which isn't calculated. Correlations that make electrons heavier are left out.", "These are the figures of the magnetic order that is given, and can change much with that order.", "The remaining notes are on the crystal's structure and ground state.", "Without a U, r²SCAN can turn an insulating oxide or halide with moments into a metal.", "The magnetic orders were compared without spin–orbit coupling, which is strong on Ir, and can change which is lowest.", "r²SCAN can give a metal moments that are too large, or that the real one lacks, and can choose the wrong order."], "caution": "The crystal's structure or ground state is in some doubt; see the notes after the results.", "values": {"plasma_frequency_eV": 0.95, "rms_fermi_velocity_1e5_m_per_s": 1.03, "resistivity_times_mean_free_path_1e-16_ohm_m2": 59.5, "lowest_plasma_frequency_eV": 0.82, "highest_plasma_frequency_eV": 1.17, "resistivity_times_mean_free_path_along_best_axis_1e-16_ohm_m2": 39.7, "resistivity_times_mean_free_path_along_worst_axis_1e-16_ohm_m2": 79.3, "spin_polarisation_of_current_percent": 100}, "structure": {"cell": {"a": 5.551, "c": 10.167}, "sites": [["Sr", "2b", 0, 0, 0], ["Y", "2c", "1/3", "2/3", 0.25], ["Ir", "2d", "2/3", "1/3", 0.25], ["O", "12i", 0.0463, 0.3907, 0.644]], "relaxed_in": "r²SCAN", "starting_structure": "a calculated one from the Alexandria database"}, "ground_state": {"method": "r²SCAN", "program": "dft", "energy_above_hull_meV_per_atom": 116, "magnetic_order": "ferromagnetic"}, "notes_on_the_results": {"notes": ["The plasma frequency is 0.82 eV in the ab plane and 1.17 along c, with a root mean square of 0.95.", "The resistivity times λ is 79.3 × 10⁻¹⁶ Ω m² in the ab plane and 39.7 along c, with a harmonic mean of 59.5.", "The mean plasma frequency is 0.95 eV for the majority spin and 0.00 eV for the minority spin, which add in squares. In these sums the two spins have 0.49 and 0.00 states per eV and atom. With one relaxation time, the current's spin polarisation is 100%, in favour of the majority spin.", "The remaining notes are on the crystal's structure and ground state.", "The Ir ions lie on a symmetry axis and, by a rough count from the net moment, may have their d level partly filled. Uniform strains that split it led to no clearly lower state, but no run started from a Jahn–Teller distortion that alternates from ion to ion. So r²SCAN could have missed a gap that needs such a distortion, or an order of the orbitals or charges."]}, "run_times": {"this_property": ["r²SCAN single point with band energies, 5 runs (18 atoms, 384 k-points, spin-polarised): from 23 s (bands at 44 k-points) to 63 s (bands at 320 k-points) on 16 vCPUs (AMD EPYC), summing to 3.7 min.", "BoltzTraP2, band interpolation and Boltzmann transport, 3 runs (18 atoms): from 3 s (7 bands, 44 irreducible k-points) to 4 s (8 bands, 261 irreducible k-points) on 4 vCPUs (AMD EPYC), summing to 10 s.", "Together these used 59 vCPU-minutes."]}}